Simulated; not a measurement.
{"formula": "Mo2Zn9Ga3", "space_group": "P-3m1", "property": "phonon-limited electrical resistivity", "method": {"name": "Harmonic phonons and their coupling to the electrons by linear response in r²SCAN, without spin–orbit coupling, and then the Boltzmann equation, whose result our own script scales to the converged plasma energy", "program": "dft", "known_error": "In our tests it gave 0.35 to 1.6 times the measured resistivities of 37 compounds, and typically 0.85 times."}, "notes": ["The mesh of phonons stands for a supercell 13 Å wide. The electrons' smearing of 0.4 eV, with which the phonons were calculated, can hide a weak charge-density wave. For the sums over the Fermi surface, the phonons and their coupling were interpolated onto a much denser mesh.", "The resistivity that is given without an axis is the inverse of the conductivity's mean over directions, the mean free path is a mean too, and the plasma energy a root mean square.", "In our tests on 20 superconductors, λ in r²SCAN was typically 1.5 times the value inferred from experiment."], "structure": {"cell": {"a": 5.421, "c": 8.686}, "sites": [["Mo", "2d", "1/3", "2/3", 0.2606], ["Zn", "3e", 0.5, 0, 0], ["Zn", "6i", 0.1598, 0.8402, 0.7586], ["Ga", "3f", 0.5, 0, 0.5]], "relaxed_in": "r²SCAN", "starting_structure": "a calculated one from the Materials Project"}, "values": {"resistivity_300K_microohm_cm": 26, "resistivity_by_axis_300K_microohm_cm": {"a": 29, "c": 23}, "resistivity_rise_300K_percent_per_K": 0.36, "resistivity_77K_microohm_cm": 4.1, "resistivity_of_8nm_wire_along_best_of_three_axes_300K_microohm_cm": 39, "current_weighted_mean_free_path_300K_nm": 8.0, "drude_lifetime_300K_fs": 11, "electronic_thermal_conductivity_by_wiedemann_franz_300K_W_per_m_K": 28, "plasma_energy_eV": 4.2, "plasma_energy_by_axis_eV": {"a": 4.0, "c": 4.4}, "root_mean_square_fermi_speed_1e6_m_per_s": 0.66, "states_of_both_spins_at_fermi_level_per_eV_per_atom": 0.24, "electron_phonon_coupling_lambda": 0.37, "transport_electron_phonon_coupling": 0.41, "phonon_energy_below_which_half_of_the_transport_coupling_lies_meV": 17, "phonon_energy_below_which_half_of_the_resistivity_at_77K_lies_meV": 14}, "ground_state": {"method": "r²SCAN", "program": "dft", "energy_above_hull_meV_per_atom": 0, "magnetic_order": "none"}, "notes_on_the_results": {"notes": ["In μΩ cm, the resistivity is 1207 times the transport coupling, λ_tr, over the square of the plasma energy in eV, times 0.96 for how fully 300 K excites the phonons, and times 0.98 for the rest: the current favours the states that scatter least, and the bands change within kT of the Fermi level. The rise with temperature and the value at 77 K are by Ziman's formula, which at 77 K lay 10 to 80% above the full Boltzmann equation in our tests.", "The wire is a square one along c, the best of three directions at right angles, whose walls scatter every electron diffusely. Wires in other directions may differ: in our two tests on cubic metals, they gave up to 7% more in NiAl, and about twice as much in ReO₃.", "The mean free path isn't scaled to the converged plasma energy, and its convergence with the mesh for the Fermi surface wasn't checked. With an eighth of the points on the mesh for the Fermi surface, the resistivity comes out 1% lower, and the wire's differs by under 1%. The full mesh's density of states is within 3% of the converged one. The phonons' own mesh wasn't refined. The phonons were calculated directly at none of the wavevectors that would double the primitive cell, so an instability there could be missed."]}, "run_times": {"this_property": ["r²SCAN single point, 2 runs (14 atoms): 10 s (75 k-points) and 35 s (450 k-points) on 4 vCPUs (Intel Xeon).", "r²SCAN relaxation (14 atoms, 240 k-points, 2 steps): 5 s on 16 vCPUs (AMD EPYC).", "r²SCAN DFPT electron–phonon coupling with its ground state, Boltzmann resistivity and Eliashberg equations (14 atoms, 243 k-points, 9-point q-mesh, 4,608-point fine k- and q-mesh): 28 min on 60 vCPUs (Intel Xeon).", "Together these used 28 vCPU-hours."]}}